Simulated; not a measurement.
{"formula": "MgSiAs2", "space_group": "I-42d", "property": "core-level shift in X-ray photoemission", "of": {"line": "Si 2p", "reference": "silicon, in space group 227"}, "method": {"name": "r²SCAN without spin–orbit coupling, with a core electron taken out of one atom in a supercell of 64 atoms, and the valence electrons relaxed (ΔSCF). Our own script subtracts the reference crystal's result", "program": "VASP 6.6.1, with our DFT code and pydefect 0.10.1 for a charged supercell's images", "known_error": "In our tests on 31 lines of mostly covalent crystals with a gap and no oxygen or halogen, it missed the measured shifts by 0.3 eV on average, usually too high, and by about 0.9 in diamond, AlN and ZnS, while in ionic oxides most shifts were about 1 eV too high."}, "notes": ["The hole leaves the supercell charged. The screening part includes a correction of +0.21 eV for its periodic images, with the electrons' permittivity of 8.6 to 9.0 that our DFT code gives in r²SCAN.", "Counted from the valence band's top, as the known error's measurements of such crystals are too, a shift tells as much of that top as of the atom's charge. Counted from the Fermi level, as most spectra are, the line would lie higher by up to that top's real distance from the conduction band. The top is r²SCAN's, whose error differs between kinds of state, so a small shift between two crystals with unlike tops may be the functional's.", "The reference is counted from its valence band's top, so the shift is higher than it would be from its Fermi level, by up to its gap. The reference's hole is corrected for its periodic images, and that is subtracted with it.", "A positive shift is a higher binding energy than the reference's. The initial-state part is from the level's depth in the ground state, and the screening part is positive where the hole is screened less well than in the reference. Satellites, vibrations and surfaces are left out.", "The level's depth is from the crystal's own cell, and the screening part from two runs of the supercell with the same settings, with the hole and without. There the hole's atom is a species of its own, and the others may have softer PAW files.", "The reference was calculated at its measured structure.", "The remaining notes are on the crystal's structure and ground state.", "The gap in r²SCAN is typically 20 to 30% too narrow, by our tests."], "values": {"binding_energy_from_the_valence_band_top_eV": 99.74, "binding_energy_shift_eV": 0.95, "initial_state_part_eV": 0.9, "screening_part_eV": 0.05, "counted_from": "the valence band's top", "reference_counted_from": "the valence band's top"}, "structure": {"cell": {"a": 5.917, "c": 10.686}, "sites": [["Mg", "4a", 0, 0, 0], ["Si", "4b", 0, 0, 0.5], ["As", "8d", 0.2865, 0.25, 0.125]], "relaxed_in": "r²SCAN", "starting_structure": "a calculated one from the Materials Project"}, "ground_state": {"method": "r²SCAN", "program": "our DFT code", "energy_above_hull_meV_per_atom": 0, "magnetic_order": "none"}, "run_times": {"this_property": ["Our DFT code, r²SCAN DFPT permittivity and Born charges with their ground state (8 atoms, 5×5×5 k-mesh, 6×6×6 k-mesh for the field's response in a reduced basis): 72 s on 16 vCPUs (AMD EPYC).", "Our DFT code, r²SCAN DFPT permittivity and Born charges with their ground state (2 atoms, 9×9×9 k-mesh, 10×10×10 k-mesh for the field's response in a reduced basis): 9 s on 4 vCPUs (Intel Xeon).", "pydefect, image-charge correction, 2 runs: 2 to 3 s each on 4 vCPUs (AMD EPYC).", "Its runs, timed or not, include those on its reference."]}}